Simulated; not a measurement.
{"title": "SiHCl₃(g) + H* → SiHCl₂* + HCl(g), at a surface Ge atom next to Si on H-covered Si(001)-2×1", "sort": "exchange with a surface group", "process": "epitaxy on Si from the vapour, or its doping, pretreatment or contamination", "equation": "SiHCl₃(g) + H* → SiHCl₂* + HCl(g)", "surface": "H-covered Si(001)-2×1: rows of dimers, eight to a cell. Each dangling bond bears H. The site is the two atoms of one dimer (Ge and Si), which each bear H. The step takes place at the first of those two atoms. In the equation, * marks a group on the surface.", "molecules": ["trichlorosilane"], "series": [{"series": "exchange with a surface group, as the reaction changes (crystal: Si; face: (001)-2×1; cover of the other sites: H; at a surface Ge atom next to Si)", "what_changes": "the reaction", "here": "SiHCl₃(g) + H* → SiHCl₂* + HCl(g)"}, {"series": "exchange with a surface group, as the site's atoms change (reaction: SiHCl₃(g) + H* → SiHCl₂* + HCl(g); crystal: Si; face: (001)-2×1; cover of the other sites: H)", "what_changes": "the site's atoms", "here": "at a surface Ge atom next to Si"}], "method": {"slab": "The slab has 7 atomic layers, and was built at the bulk's r²SCAN+rVV10 lattice constants. Its lowest two layers are held, as is the underside's ending of H. The top's reconstruction and cover were chosen, and weren't tested against others. For this record DFT relaxed all but the 64 held atoms of the slab's 160 (GeSi₁₁₁H₄₈), in a periodic cell of 15.37 by 15.37 Å at 90° (2.36 nm²) that is 27.5 Å high.", "dft": "Plane-wave PAW DFT in our DFT code, with a cutoff of 510 eV (around which the plane waves fade out), the single k-point (0.25, 0.25), Gaussian smearing of 0.02 eV and a dipole correction. Each gas is one molecule in a box, at the same cutoff. Structures were converged on r²SCAN+rVV10's own forces, to 0.03 eV/Å unless a doubt says otherwise, by our optimiser, in which a learned potential only chooses the next point. Each energy is then a single point with a search for lower electronic states, magnetic ones included. The values in HSE06-D3(BJ), rev-vdW-DF2, RPBE and ωB97M-V are such single points on r²SCAN+rVV10's structures, and not those methods' own minima or saddles. RPBE has no dispersion term, so can put a state that dispersion binds, as it does a large adsorbed molecule, far too high.", "search": "Paths were searched with the potential PET-MAD (PET-MAD-S 1.6, learned from r²SCAN without spin), with D3(BJ) added. From 2 choices of reacting atoms it relaxed 112 poses with the bonds half made, tried to climb from 16 of them to saddles, and drove the bonds from 10 other starts, and found 19 paths, repeats included. The choices were of these sorts: the two bonds swap partners; the molecule's Si atom gives one of its own H atoms to the leaving group, and takes the surface's. 3 of the lowest paths were then tried in DFT. The record gives one that runs downhill from the gas if there is one, and otherwise the lowest, preferring those without side reactions. Each saddle has a negative curvature in DFT, and was followed down on both sides. A lower path, or another reaction altogether, may exist. Any barrier between the gas and the path's start wasn't searched for in DFT.", "clusters": "A value “on a cluster” is the slab's in ωB97M-V, plus the named method's less ωB97M-V's on H11Cl3GeSi4, which is cut from each structure around the reacting atoms, with H on its 8 cut bonds. A gas is its own cluster. Those runs are our DFT code's, all-electron and scalar-relativistic, with the functionals in x2c-TZVPPall with added diffuse functions, and with no counterpoise correction. CCSD(T) is on restricted Hartree–Fock orbitals, with a frozen core and frozen natural orbitals, in x2c-TZVPPall, and MP2 adds the step to x2c-QZVPPall with diffuse functions, without extrapolating. Whatever the cluster leaves out, such as most of a molecule's binding by dispersion, stays the hybrid's. As a test of the cut, the change from r²SCAN+rVV10 to ωB97M-V in the barrier differs by 0.09 eV between cluster and slab, or 5% of that value.", "zero_point_terms": "They are harmonic, from the vibrations of 11 atoms at and around the reacting bonds, with all the others held. Each is for r²SCAN+rVV10's own states, and needn't suit a method whose value is between others.", "warnings": "The optimiser's points go through the program's interface for dynamics, which can warn of a trajectory's energy whenever the search jumps to an unrelated structure. A real change of electronic state at a given structure shows against its single point, and is then listed as a doubt."}, "known_errors": ["This sort of step hasn't been checked against measurements. Where 17 of our saddles' energies from the gas were set against experiments, mostly for small molecules on silicon and metals, r²SCAN+rVV10 was off by 0.38 eV on average (70% of their mean size), and too low in 16. On the same structures the error was 0.30 eV (55%) in rev-vdW-DF2, 0.28 eV (51%) in RPBE.", "In 94 random steps of this kind, a second search with two to four times the tries found a path more than 0.1 eV lower, or one with no barrier, in 6, where barriers averaged 1.0 eV. Six slower ones hadn't ended, and neither search can find a mechanism that wasn't among its routes.", "On our structures, mostly of non-metals, VASP's single points repeated 133 of r²SCAN+rVV10's barriers to 0.008 eV on average (1% of their mean size), and 159 reaction energies to 0.012 eV (1%). A finer k-mesh moved such values by under 0.01 eV on average (under 1%), and by 0.17 eV at most.", "Energies are electronic ones, extrapolated to no smearing, with no zero-point, thermal or entropy terms and no spin–orbit coupling. They hold for this slab and coverage, and the slab's size wasn't varied for this case."], "reacting_bonds": {"site_and_mechanism": "the two bonds swap partners", "bonds_to_form": ["Si161–Ge11", "Cl162–H159"], "bonds_to_break": ["Si161–Cl162", "Ge11–H159"]}, "outcome": "One saddle was found on the path.", "values": [{"quantity": "barrier", "definition": "The energy of the saddle less that of the path's start.", "eV": {"r²SCAN+rVV10": 1.77, "CCSD(T) on a cluster": 2.0, "HSE06-D3(BJ)": 1.75, "rev-vdW-DF2": 1.61, "RPBE": 2.21, "ωB97M-V": 1.97}, "agreement": "The slab's 4 methods with dispersion span 0.36 eV, or 20% of r²SCAN+rVV10's value.", "zero_point_term_to_add_eV": {"r²SCAN+rVV10": -0.07}}, {"quantity": "saddle's energy from the gas", "definition": "The energy of the saddle less that of the reactants apart. It's negative where the saddle lies below the gas's level.", "eV": {"r²SCAN+rVV10": 1.51, "CCSD(T) on a cluster": 1.67, "HSE06-D3(BJ)": 1.34, "rev-vdW-DF2": 1.34, "RPBE": 2.45, "ωB97M-V": 1.62}, "agreement": "The slab's 4 methods with dispersion agree on the sign, and span 0.28 eV, or 19% of r²SCAN+rVV10's value. RPBE, without dispersion, has the same sign as r²SCAN+rVV10.", "zero_point_term_to_add_eV": {"r²SCAN+rVV10": -0.06}}, {"quantity": "reverse barrier", "definition": "The energy of the saddle less that of the path's end.", "eV": {"r²SCAN+rVV10": 1.2, "CCSD(T) on a cluster": 1.47, "HSE06-D3(BJ)": 1.31, "rev-vdW-DF2": 1.11, "RPBE": 1.31, "ωB97M-V": 1.41}, "agreement": "The slab's 4 methods with dispersion span 0.30 eV, or 25% of r²SCAN+rVV10's value.", "zero_point_term_to_add_eV": {"r²SCAN+rVV10": -0.06}}, {"quantity": "largest rise", "definition": "Each method's own largest rise from one state to a later one, between the reactants and the products, among the states that it calculated. In r²SCAN+rVV10 it's from the path's start to the saddle.", "eV": {"r²SCAN+rVV10": 1.77, "CCSD(T) on a cluster": 2.0, "HSE06-D3(BJ)": 1.75, "rev-vdW-DF2": 1.61, "RPBE": 2.45, "ωB97M-V": 1.97}, "agreement": "The slab's 4 methods with dispersion span 0.36 eV, or 20% of r²SCAN+rVV10's value.", "zero_point_term_to_add_eV": {"r²SCAN+rVV10": -0.07}}, {"quantity": "adsorption energy", "definition": "The energy of the path's start less that of the reactants apart. It's negative where the gas binds, before it reacts. Only places near the reacting sites were searched.", "eV": {"r²SCAN+rVV10": -0.26, "CCSD(T) on a cluster": -0.33, "HSE06-D3(BJ)": -0.4, "rev-vdW-DF2": -0.27, "RPBE": 0.24, "ωB97M-V": -0.34}, "agreement": "The slab's 4 methods with dispersion agree on the sign, and span 0.14 eV, or 54% of r²SCAN+rVV10's value. RPBE, without dispersion, has the opposite sign to r²SCAN+rVV10.", "zero_point_term_to_add_eV": {"r²SCAN+rVV10": 0.01}}, {"quantity": "reaction energy", "definition": "The energy of the products apart less that of the reactants apart. It's negative where the step releases energy. The surface after was relaxed from this path's end, and may not be in its lowest form.", "eV": {"r²SCAN+rVV10": 0.47, "CCSD(T) on a cluster": 0.36, "HSE06-D3(BJ)": 0.22, "rev-vdW-DF2": 0.37, "RPBE": 0.8, "ωB97M-V": 0.4}, "agreement": "The slab's 4 methods with dispersion agree on the sign, and span 0.25 eV, or 53% of r²SCAN+rVV10's value. RPBE, without dispersion, has the same sign as r²SCAN+rVV10.", "zero_point_term_to_add_eV": {"r²SCAN+rVV10": -0.05}}, {"quantity": "reaction energy before anything leaves", "definition": "The energy of the path's end less that of the reactants apart.", "eV": {"r²SCAN+rVV10": 0.31, "CCSD(T) on a cluster": 0.19, "HSE06-D3(BJ)": 0.03, "rev-vdW-DF2": 0.24, "RPBE": 1.14, "ωB97M-V": 0.21}, "agreement": "The slab's 4 methods with dispersion agree on the sign, and span 0.28 eV, or 90% of r²SCAN+rVV10's value. RPBE, without dispersion, has the same sign as r²SCAN+rVV10.", "zero_point_term_to_add_eV": {"r²SCAN+rVV10": 0.0}}, {"quantity": "desorption energy of what leaves", "definition": "The energy of the products apart less that of the path's end. It includes the surface's relaxation afterwards, and no barrier to it was searched for.", "eV": {"r²SCAN+rVV10": 0.16, "CCSD(T) on a cluster": 0.16, "HSE06-D3(BJ)": 0.19, "rev-vdW-DF2": 0.14, "RPBE": -0.34, "ωB97M-V": 0.19}, "agreement": "The slab's 4 methods with dispersion agree on the sign, and span 0.05 eV, or 31% of r²SCAN+rVV10's value. RPBE, without dispersion, has the opposite sign to r²SCAN+rVV10.", "zero_point_term_to_add_eV": {"r²SCAN+rVV10": -0.04}}], "rate_constants": {"about": "log₁₀ of rates in s⁻¹ over one saddle at one site, by harmonic transition-state theory. Each takes its method's energies, and r²SCAN+rVV10's quantum vibrations of the atoms that the zero-point terms cover, with those under 50 cm⁻¹ raised to that. The spread is that of the methods with dispersion. It isn't the whole error, since tunnelling, other paths, anharmonic motion and the other atoms' entropy are left out. None is given where a barrier is too low for the theory, or from a molecule that the method binds by under 3kT. They haven't been checked against measurements, and aren't rates of growth or etching.", "tables": [{"of": "From the gas over the saddle. It's for a free site and an ideal gas at 1 Torr, and holds while adsorbed molecules mostly desorb again. None is given where they would mostly fill the site.", "rates": [{"celsius": 400, "log10_per_second": {"r²SCAN+rVV10": -9.5, "CCSD(T) on a cluster": -10.7, "HSE06-D3(BJ)": -8.2, "rev-vdW-DF2": -8.3, "RPBE": -16.5, "ωB97M-V": -10.3}, "spread_in_decades": 2.5}, {"celsius": 600, "log10_per_second": {"r²SCAN+rVV10": -6.7, "CCSD(T) on a cluster": -7.7, "HSE06-D3(BJ)": -5.8, "rev-vdW-DF2": -5.8, "RPBE": -12.2, "ωB97M-V": -7.4}, "spread_in_decades": 1.9}, {"celsius": 800, "log10_per_second": {"r²SCAN+rVV10": -5.0, "CCSD(T) on a cluster": -5.7, "HSE06-D3(BJ)": -4.2, "rev-vdW-DF2": -4.2, "RPBE": -9.4, "ωB97M-V": -5.5}, "spread_in_decades": 1.5}, {"celsius": 1000, "log10_per_second": {"r²SCAN+rVV10": -3.7, "CCSD(T) on a cluster": -4.4, "HSE06-D3(BJ)": -3.1, "rev-vdW-DF2": -3.1, "RPBE": -7.4, "ωB97M-V": -4.2}, "spread_in_decades": 1.3}]}, {"of": "From the path's start over the saddle. The molecule can desorb instead, so this doesn't rank gases by how readily they react.", "rates": [{"celsius": 400, "log10_per_second": {"r²SCAN+rVV10": -0.2, "CCSD(T) on a cluster": -1.9, "HSE06-D3(BJ)": 0.0, "rev-vdW-DF2": 1.0, "RPBE": null, "ωB97M-V": -1.6}, "spread_in_decades": 2.9}, {"celsius": 600, "log10_per_second": {"r²SCAN+rVV10": 2.8, "CCSD(T) on a cluster": 1.5, "HSE06-D3(BJ)": 3.0, "rev-vdW-DF2": 3.7, "RPBE": null, "ωB97M-V": 1.7}, "spread_in_decades": 2.2}, {"celsius": 800, "log10_per_second": {"r²SCAN+rVV10": null, "CCSD(T) on a cluster": 3.6, "HSE06-D3(BJ)": 4.8, "rev-vdW-DF2": null, "RPBE": null, "ωB97M-V": 3.8}}, {"celsius": 1000, "log10_per_second": {"r²SCAN+rVV10": null, "CCSD(T) on a cluster": null, "HSE06-D3(BJ)": 6.1, "rev-vdW-DF2": null, "RPBE": null, "ωB97M-V": 5.2}}]}]}, "states": {"about": "All of these are r²SCAN+rVV10's, unless a key names another method. An atom's number is its place in the cell, and a bonded neighbour is any atom within about 1.3 times the sum of the covalent radii, which at a saddle can be a mere contact. Energies count from the surface before the step, with any arriving gas far away. An imaginary wavenumber is from DFT's curvature along a direction that the optimiser's model gave, so its size is a lower limit. Stiff vibrations are the harmonic ones above 1300 cm⁻¹, of the atoms around the reacting bonds alone. Bader's charges are left out where their basins were doubtful, and on a slab with covalent bonds between like atoms, where their signs can mislead. Löwdin's are on another scale, and are too positive by the electrons that their orbitals miss, as their mean shows. A slab's gap and edges are those of the whole thin slab at its k-points, surface states and underside included, so they aren't the material's own. Those points omit Γ, so they can overstate even the slab's gap, and serve only to compare states. Where a molecule has no bound empty level, its LUMO is a state of its box. The dipole is the whole cell's, and is positive where its positive end is on top.", "in_order": [{"state": "the surface before the step", "is": "a minimum", "lengths_Å": {"Ge11–H159": 1.54}, "stiff_vibrations_per_cm": [2064, 2160], "bonded_neighbours_Å": {"Ge11": "H159 1.54, Si23 2.39, Si27 2.39, Si12 2.45", "H159": "Ge11 1.54"}, "loewdin_charges_e": {"Ge11": 0.03, "H159": -0.01, "mean of all atoms": 0.04}, "gap_eV": {"r²SCAN+rVV10": 1.98, "HSE06-D3(BJ)": 2.44}, "band_edges_from_the_vacuum_eV": {"r²SCAN+rVV10": {"highest_filled": -5.37, "lowest_empty": -3.39}, "HSE06-D3(BJ)": {"highest_filled": -5.62, "lowest_empty": -3.18}}, "dipole_e_Å": 0.21}, {"state": "the arriving gas", "is": "a molecule of SiHCl₃", "lengths_Å": {"Si161–Cl162": 2.03}, "stiff_vibrations_per_cm": [2303], "bonded_neighbours_Å": {"Si161": "H165 1.47, Cl164 2.03, Cl162 2.03, Cl163 2.03", "Cl162": "Si161 2.03"}, "loewdin_charges_e": {"Si161": 1.09, "Cl162": -0.22, "mean of all atoms": 0.07}, "homo_lumo_gap_eV": {"r²SCAN+rVV10": 7.45, "HSE06-D3(BJ)": 8.21}}, {"state": "the path's start", "is": "a minimum", "energy_eV": -0.26, "lengths_Å": {"Si161–Ge11": 4.5, "Cl162–H159": 3.0, "Si161–Cl162": 2.03, "Ge11–H159": 1.53}, "stiff_vibrations_per_cm": [2119, 2156, 2300], "bonded_neighbours_Å": {"Ge11": "H159 1.53, Si27 2.39, Si23 2.39, Si12 2.44", "H159": "Ge11 1.53", "Si161": "H165 1.47, Cl164 2.03, Cl162 2.03, Cl163 2.03", "Cl162": "Si161 2.03"}, "loewdin_charges_e": {"Ge11": 0.04, "H159": -0.04, "Si161": 1.07, "Cl162": -0.21, "mean of all atoms": 0.04}, "gap_eV": {"r²SCAN+rVV10": 1.98, "HSE06-D3(BJ)": 2.44}, "dipole_e_Å": 0.35}, {"state": "the saddle", "is": "a saddle", "energy_eV": 1.51, "lengths_Å": {"Si161–Ge11": 2.79, "Cl162–H159": 1.88, "Si161–Cl162": 2.84, "Ge11–H159": 1.83}, "angles_deg": {"Cl162–Si161–Ge11": 77, "H159–Ge11–Si161": 34, "Si161–Cl162–H159": 33, "Ge11–H159–Cl162": 142}, "imaginary_wavenumber_per_cm": 546, "stiff_vibrations_per_cm": [1503, 2187, 2314], "bonded_neighbours_Å": {"Ge11": "H159 1.83, Si27 2.39, Si23 2.40, Si12 2.45, Si161 2.79", "H159": "Si161 1.64, Ge11 1.83", "Si161": "H165 1.46, H159 1.64, Cl163 2.03, Cl164 2.07, Ge11 2.79", "Cl162": "none"}, "loewdin_charges_e": {"Ge11": 0.07, "H159": 0.05, "Si161": 0.94, "Cl162": -0.49, "mean of all atoms": 0.04}, "gap_eV": {"r²SCAN+rVV10": 1.89, "HSE06-D3(BJ)": 2.35}, "dipole_e_Å": 0.04}, {"state": "the path's end", "is": "a minimum", "energy_eV": 0.31, "lengths_Å": {"Si161–Ge11": 2.38, "Cl162–H159": 1.29, "Si161–Cl162": 3.39, "Ge11–H159": 3.94}, "stiff_vibrations_per_cm": [2169, 2255, 2717], "bonded_neighbours_Å": {"Ge11": "Si161 2.38, Si27 2.41, Si23 2.41, Si12 2.45", "H159": "Cl162 1.29", "Si161": "H165 1.47, Cl163 2.06, Cl164 2.07, Ge11 2.38", "Cl162": "H159 1.29"}, "loewdin_charges_e": {"Ge11": -0.12, "H159": 0.25, "Si161": 0.81, "Cl162": -0.17, "mean of all atoms": 0.04}, "gap_eV": {"r²SCAN+rVV10": 1.98, "HSE06-D3(BJ)": 2.43}, "dipole_e_Å": 0.05}, {"state": "the surface after the step", "is": "a minimum", "lengths_Å": {"Si161–Ge11": 2.37}, "stiff_vibrations_per_cm": [2170, 2229], "bonded_neighbours_Å": {"Ge11": "Si161 2.37, Si23 2.40, Si27 2.40, Si12 2.45", "Si161": "H165 1.48, Cl164 2.06, Cl163 2.06, Ge11 2.37"}, "loewdin_charges_e": {"Ge11": -0.13, "Si161": 0.82, "mean of all atoms": 0.04}, "gap_eV": {"r²SCAN+rVV10": 1.98, "HSE06-D3(BJ)": 2.44}, "band_edges_from_the_vacuum_eV": {"r²SCAN+rVV10": {"highest_filled": -5.46, "lowest_empty": -3.48}, "HSE06-D3(BJ)": {"highest_filled": -5.72, "lowest_empty": -3.29}}, "dipole_e_Å": 0.09}, {"state": "the leaving gas", "is": "a molecule of HCl", "lengths_Å": {"Cl162–H159": 1.28}, "stiff_vibrations_per_cm": [2972], "bonded_neighbours_Å": {"H159": "Cl162 1.28", "Cl162": "H159 1.28"}, "loewdin_charges_e": {"H159": 0.28, "Cl162": -0.19, "mean of all atoms": 0.05}, "homo_lumo_gap_eV": {"r²SCAN+rVV10": 7.77, "HSE06-D3(BJ)": 8.29}}]}, "structures": {"about": "Positions in Å of the reacting groups and the atoms that hold them, with the vacuum along +z. The slab is periodic in its plane, so two bonded atoms may be printed a cell apart. The minima and saddles are r²SCAN+rVV10's.", "the path's start": "Ge11 8.42 7.69 15.01; Si12 10.86 7.69 14.99; Si23 7.79 5.74 13.78; Si27 7.79 9.63 13.76; H159 7.90 7.71 16.45; Si161 6.22 7.24 18.91; Cl162 5.83 9.08 18.13; Cl163 5.72 5.80 17.57; Cl164 8.20 7.09 19.36; H165 5.43 7.06 20.13", "the saddle": "Ge11 8.49 7.70 14.88; Si12 10.94 7.71 14.98; Si23 7.77 5.69 13.78; Si27 7.78 9.68 13.76; H159 7.39 8.30 16.21; Si161 7.52 7.24 17.45; Cl162 5.87 9.36 16.52; Cl163 5.95 5.98 17.26; Cl164 9.18 6.06 17.82; H165 7.45 8.14 18.61", "the path's end": "Ge11 8.45 7.67 15.05; Si12 10.90 7.69 14.97; Si23 7.81 5.73 13.78; Si27 7.79 9.62 13.81; H159 6.57 10.66 16.80; Si161 7.91 7.21 17.32; Cl162 5.68 9.75 17.05; Cl163 6.10 6.24 17.45; Cl164 9.36 5.90 17.98; H165 7.92 8.32 18.30"}, "run_times": ["relaxations with the learned potential PET-MAD and D3(BJ) (160 atoms): 20 s on 8 vCPUs (Intel Xeon).", "search for the step's paths with the learned potential PET-MAD and D3(BJ) (165 atoms): 5,129 s on 16 vCPUs (AMD EPYC).", "r²SCAN+rVV10 relaxation in our DFT code, with the learned potential PET-MAD choosing the steps, 4 runs (160 to 165 atoms): 52 to 293 s each on 16 vCPUs (AMD EPYC, Intel Xeon).", "r²SCAN+rVV10 single point in our DFT code, with a search for lower electronic states, 7 runs (160 to 165 atoms): 114 to 201 s each on 16 vCPUs (AMD EPYC).", "r²SCAN+rVV10 relaxation of a molecule in our DFT code, with the learned potential PET-MAD choosing the steps, 2 runs (2 to 5 atoms): 15 to 25 s each on 8 vCPUs (AMD EPYC).", "r²SCAN+rVV10 single point of a molecule in our DFT code, with a search for lower electronic states, 2 runs (2 to 5 atoms): 18 to 23 s each on 8 vCPUs (AMD EPYC).", "r²SCAN+rVV10 search for saddles and their ends in our DFT code, with the learned potential PET-MAD choosing the steps (165 atoms): 1,338 s on 16 vCPUs (AMD EPYC).", "rev-vdW-DF2 single point of a molecule in our DFT code, with a search for lower electronic states, 2 runs (2 to 5 atoms): 12 to 16 s each on 8 vCPUs (AMD EPYC).", "RPBE single point of a molecule in our DFT code, with a search for lower electronic states, 2 runs (2 to 5 atoms): 7 to 9 s each on 8 vCPUs (AMD EPYC).", "HSE06-D3(BJ) single point of a molecule in our DFT code, with a search for lower electronic states, 2 runs (2 to 5 atoms): 16 to 17 s each on 8 vCPUs (AMD EPYC).", "ωB97M-V single point of a molecule in our DFT code, with a search for lower electronic states, 2 runs (2 to 5 atoms): 40 to 86 s each on 8 vCPUs (AMD EPYC).", "rev-vdW-DF2 single point in our DFT code, with a search for lower electronic states (160 atoms): 94 s on 16 vCPUs (AMD EPYC).", "RPBE single point in our DFT code, with a search for lower electronic states (160 atoms): 91 s on 16 vCPUs (AMD EPYC).", "HSE06-D3(BJ) single point in our DFT code, with a search for lower electronic states (160 atoms): 21 s on one H200.", "ωB97M-V single point in our DFT code, with a search for lower electronic states (160 atoms): 73 s on one H200.", "rev-vdW-DF2 single points on 4 structures in our DFT code, with a search for lower electronic states (165 atoms): 337 s on 16 vCPUs (AMD EPYC).", "RPBE single points on 4 structures in our DFT code, with a search for lower electronic states (165 atoms): 351 s on 16 vCPUs (AMD EPYC).", "HSE06-D3(BJ) single points on 4 structures in our DFT code, with a search for lower electronic states (165 atoms): 91 s on one H200.", "ωB97M-V single points on 4 structures in our DFT code, with a search for lower electronic states (165 atoms): 279 s on one H200.", "r²SCAN+rVV10 force constants by finite differences in our DFT code, 5 runs (160 to 165 atoms): 641 to 1,120 s each on 16 vCPUs (AMD EPYC).", "r²SCAN+rVV10 force constants by finite differences in our DFT code, 2 runs (2 to 5 atoms): 33 to 65 s each on 8 vCPUs (AMD EPYC).", "single points of a molecule or a capped cluster in HSE06-D3(BJ), ωB97M-V, r²SCAN+rVV10, in a triple-zeta basis, in our DFT code, 7 runs (2 to 19 atoms): 5 to 34 s each on 8 vCPUs (AMD EPYC, Intel Xeon).", "CCSD(T) of a molecule or a capped cluster in a triple-zeta basis, with MP2 in a quadruple-zeta one, in our DFT code, 3 runs (2 to 14 atoms): 8 to 48 s each on 8 vCPUs (AMD EPYC).", "CCSD(T) of a molecule or a capped cluster in a triple-zeta basis, with MP2 in a quadruple-zeta one, in our DFT code, 4 runs (17 to 19 atoms): 76 to 247 s each on 16 vCPUs (AMD EPYC)."]}